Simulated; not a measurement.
{"formula": "MgZrRhAl", "space_group": "F-43m", "property": "relaxed structure and formation energy", "method": {"name": "r²SCAN", "program": "dft", "known_error": "On alloys and other crystals with few anions or none in our tests, it missed measured formation enthalpies by 0.05 eV per atom and volumes by 1.5% on average. Its competing phases and elements may have used one too. Put on one zero, their energies agreed within 0.13 meV per atom in nine of ten, but about one magnetic run in fifty ended in another state."}, "notes": ["A learned potential took the relaxation's first steps, and DFT finished it. No distortion of lower symmetry was looked for, except any that an order of spins or orbitals brings, so the crystal may be unstable against one.", "The hull is built from a list of measured and predicted phases of these elements, in the same method. Most of those were relaxed by a learned potential and then loosely by DFT, which in a few left the potential's cell as it was.", "In our tests the cohesive energies of 22 transition metals missed by 0.4 eV per atom on average, and a compound carries its elements' errors in proportion.", "The formation energy is relative to hcp Mg, ω-Zr (lower in r²SCAN than its usual form), fcc Rh and fcc Al.", "Our list of phases has no other structure of this formula, so none was compared.", "In an intermetallic compound, boride, carbide or silicide of a transition metal, the gap in r²SCAN can be too wide as well as too narrow."], "structure": {"cell": {"a": 6.43}, "sites": [["Mg", "4a", 0, 0, 0], ["Zr", "4c", 0.25, 0.25, 0.25], ["Rh", "4b", 0.5, 0.5, 0.5], ["Al", "4d", 0.75, 0.75, 0.75]], "relaxed_in": "r²SCAN", "before_relaxation": {"source": "a calculated one from the Open Quantum Materials Database", "space_group": "F-43m", "cell": {"a": 6.467}, "sites": [["Mg", "4a", 0, 0, 0], ["Zr", "4c", 0.25, 0.25, 0.25], ["Rh", "4b", 0.5, 0.5, 0.5], ["Al", "4d", 0.75, 0.75, 0.75]]}}, "values": {"formation_energy_eV_per_atom": -0.636, "energy_above_hull_meV_per_atom": 53, "cohesive_energy_eV_per_atom": 4.74, "band_gap_eV": 0.72, "gap_is_direct": false, "least_direct_gap_eV": 1.36, "density_g_per_cm3": 6.13, "volume_Å3_per_atom": 16.61, "magnetic_order": "none", "dimensions_of_bonding": 3, "is_polar": false, "nearest_neighbours_Å": {"Mg–Al": 2.78, "Mg–Zr": 2.78, "Zr–Rh": 2.78}, "neighbours": {"Mg": "4 Zr at 2.78 Å, 4 Al at 2.78 Å and 6 Rh at 3.21 Å", "Zr": "4 Rh at 2.78 Å, 4 Mg at 2.78 Å and 6 Al at 3.21 Å", "Rh": "4 Zr at 2.78 Å, 4 Al at 2.78 Å and 6 Mg at 3.21 Å", "Al": "4 Mg at 2.78 Å, 4 Rh at 2.78 Å and 6 Zr at 3.21 Å"}, "lowest_mixture_of_other_formulas": [{"formula": "ZrRhAl", "space_group": "P-62m", "share_of_atoms": 0.607, "formation_energy_eV_per_atom": -0.918, "structure_is_by_analogy": true}, {"formula": "Mg44Rh7", "space_group": "F-43m", "share_of_atoms": 0.29, "formation_energy_eV_per_atom": -0.228, "structure_is_from": "the Materials Project"}, {"formula": "Zr4Al3", "space_group": "P6/mmm", "share_of_atoms": 0.056, "formation_energy_eV_per_atom": -0.512, "structure_is_from": "the Materials Project"}, {"formula": "Zr2RhAl3", "space_group": "P6_3/mmc", "share_of_atoms": 0.048, "formation_energy_eV_per_atom": -0.794, "structure_is_from": "Alexandria"}], "energy_above_that_mixture_meV_per_atom": 53}, "notes_on_the_results": {"notes": ["No moments survive from a start with parallel spins.", "The band gap is indirect, from L to X. The least direct gap lies at X."]}, "run_times": {"relaxation_and_ground_state": ["The learned potential PET-MAD, first guess at the structure, which DFT may not use (4 atoms): 17 s on 4 vCPUs (AMD EPYC).", "r²SCAN single point, 2 runs (4 atoms): 6 s (8×8×8 k-mesh) and 9 s (5×5×5 k-mesh, spin-polarised) on 4 vCPUs (AMD EPYC).", "r²SCAN relaxation (4 atoms, 7×7×7 k-mesh, 5 steps): 8 s on 4 vCPUs (AMD EPYC).", "r²SCAN single point with band energies, 2 runs (4 atoms, 7×7×7 k-mesh): 6 s (bands at 6 k-points) and 8 s (bands at 72 k-points) on 4 vCPUs (AMD EPYC).", "Together these used 3.6 vCPU-minutes."]}}